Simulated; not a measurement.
{"formula": "C16H16Au2Cl4CuN10", "space_group": "C2/m", "property": "band gap", "method": {"name": "HSE06, without phonons or spin–orbit coupling, but for the values that name the coupling", "program": "dft", "known_error": "In our tests on 44 magnetic insulators of 3d metals, HSE06 missed the measured gap, mostly an edge of absorption, by 0.7 eV on average, and was usually too wide."}, "notes": ["Whether the gap is direct is judged in the zone of the magnetic cell, which is twice as large as the crystal's primitive cell and folds its bands.", "Excitations within a partly filled d shell can absorb light far below this gap.", "That is with the moments along c, and is only an estimate, since a magnet's band edges may be other states in the two methods.", "The remaining notes are on the crystal's structure and ground state.", "r²SCAN+rVV10 can choose the wrong magnetic order, or give one to a crystal that really has none."], "values": {"band_gap_eV": 4.0, "gap_type": "indirect, but nearly direct", "least_direct_gap_eV": 4.01, "band_gap_with_spin_orbit_eV": 4.0, "sizes_of_the_largest_moments_within_atomic_spheres_μB": {"Cu": 0.75}}, "structure": {"cell": {"a": 18.907, "b": 6.727, "c": 13.49, "beta": 131.52}, "sites": [["Cu", "2a", 0, 0, 0], ["Au", "4i", 0.3, 0, 0.4861], ["C", "4i", 0.0144, 0, 0.6609], ["C", "4i", 0.1128, 0, 0.7243], ["C", "4i", 0.1745, 0, 0.302], ["C", "4i", 0.1989, 0, 0.0325], ["C", "4i", 0.2959, 0, 0.0904], ["C", "4i", 0.4246, 0, 0.668], ["C", "8j", 0.0809, 0.3972, 0.0711], ["N", "4g", 0, 0.2964, 0], ["N", "4i", 0.1036, 0, 0.1939], ["N", "4i", 0.121, 0, 0.9854], ["N", "4i", 0.1919, 0, 0.7769], ["N", "4i", 0.4973, 0, 0.775], ["H", "4i", 0.0309, 0, 0.4465], ["H", "4i", 0.299, 0, 0.0125], ["H", "8j", 0.0011, 0.1319, 0.3092], ["H", "8j", 0.1465, 0.3156, 0.1289], ["H", "8j", 0.1682, 0.3687, 0.8476], ["Cl", "4i", 0.2292, 0, 0.5747], ["Cl", "4i", 0.3746, 0, 0.4038]], "relaxed_in": "r²SCAN+rVV10", "starting_structure": "a measured one from the Crystallography Open Database"}, "ground_state": {"method": "r²SCAN+rVV10", "program": "dft", "energy_above_hull_meV_per_atom": 392, "band_gap_eV": 1.92, "band_gap_with_spin_orbit_eV": 1.91, "magnetic_order": "antiferromagnetic"}, "notes_on_the_results": {"notes": ["Spin–orbit coupling doesn't change the gap in r²SCAN+rVV10 on this structure, and so is taken not to change HSE06's."]}, "run_times": {"this_property": ["HSE06 single point with band energies (98 atoms, 6 k-points, bands at 2 k-points, spin-polarised): 2.2 min on 32 vCPUs (AMD EPYC)."]}}